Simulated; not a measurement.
{"formula": "TiSnO3", "space_group": "P4mm", "property": "phonon spectrum", "method": {"name": "harmonic phonons by finite displacements in r²SCAN", "program": "The DFT code for the forces and phonopy 4.13 for the interpolation, with our own scripts for the force constants and sums", "known_error": "In our tests of r²SCAN on insulators without moments, the highest optical frequency at Γ, without any longitudinal shift, was typically 1.3% from the measured one (91 crystals) and the entropy at 298 K 1.2% (62), with nine in ten within about 6 and 4%, but one soft polar mode was 30% too low."}, "notes": ["The force constants are from frozen waves at 10 distinct wavevectors, on a superlattice that is at least 14 Å across.", "The LO–TO splitting is from Born charges and ε∞ found by perturbation theory with r²SCAN.", "The optical frequencies at Γ are without the shift of the longitudinal modes.", "The sums over the modes are given whether or not the crystal survives to each temperature, and leave out anharmonicity and thermal expansion.", "An instability between the calculated wavevectors could be missed, as could a weak one to a uniform strain.", "The Debye temperature is that of a Debye spectrum with the same mean frequency, and can lie far from the usual one, which rests on the sound waves.", "The dispersion's lines are in the reciprocal axes of the conventional cell, and run from Γ up to the wave that doubles the primitive cell. A point with * is interpolated, which is least sure for the lowest branches, and can make a real mode imaginary. At ζ = 0 the longitudinal modes have their shift for that direction.", "The values leave out spin–orbit coupling.", "The remaining notes are on the crystal's structure and ground state.", "The gap in r²SCAN is typically 20 to 30% too narrow, by our tests."], "structure": {"cell": {"a": 3.805, "c": 4.579}, "sites": [["Ti", "1a", 0, 0, 0], ["Sn", "1b", 0.5, 0.5, 0.4241], ["O", "1a", 0, 0, 0.6272], ["O", "2c", 0.5, 0, 0.1272]], "relaxed_in": "r²SCAN", "starting_structure": "a calculated one from the Alexandria database"}, "values": {"has_imaginary_modes": false, "highest_frequency_cm-1": 931, "optical_frequencies_at_gamma_cm-1": [74, 74, 211, 250, 250, 284, 284, 315, 413, 539, 539, 808], "highest_longitudinal_frequency_at_gamma_cm-1": 917, "frequencies_at_zone_boundary_cm-1": {"Z": [37, 37, 110, 152, 152, 172, 172, 195, 305, 305, 319, 481, 537, 537, 931], "X": [60, 92, 124, 154, 199, 225, 262, 297, 335, 354, 362, 495, 499, 641, 801], "R": [61, 89, 101, 124, 170, 182, 242, 321, 336, 356, 401, 434, 498, 613, 857], "A": [69, 69, 110, 127, 172, 172, 173, 289, 289, 396, 396, 427, 469, 677, 862], "M": [70, 70, 108, 117, 135, 135, 248, 306, 306, 400, 400, 430, 496, 720, 798]}, "dispersion_cm-1": {"(ζ, 0, 0)": {"ζ = 0": [0, 0, 0, 74, 137, 211, 250, 252, 284, 315, 413, 442, 539, 670, 808], "ζ = 1/8*": [27, 40, 61, 88, 155, 210, 252, 256, 291, 314, 405, 447, 534, 671, 807], "ζ = 1/4*": [55, 60, 100, 121, 176, 220, 255, 271, 313, 315, 390, 461, 522, 666, 804], "ζ = 3/8*": [59, 86, 119, 146, 186, 230, 260, 289, 326, 340, 372, 482, 507, 651, 802], "ζ = 1/2": [60, 92, 124, 154, 199, 225, 262, 297, 335, 354, 362, 495, 499, 641, 801]}, "(ζ, ζ, 0)": {"ζ = 0": [0, 0, 0, 74, 137, 211, 250, 252, 284, 315, 413, 442, 539, 670, 808], "ζ = 1/8*": [42, 42, 87, 90, 151, 212, 254, 265, 290, 316, 400, 457, 525, 676, 806], "ζ = 1/4": [66, 84, 86, 106, 175, 227, 244, 304, 307, 339, 370, 481, 487, 689, 805], "ζ = 3/8*": [38, 90, 99, 106, 187, 193, 222, 305, 325, 373, 381, 447, 494, 709, 802], "ζ = 1/2": [70, 70, 108, 117, 135, 135, 248, 306, 306, 400, 400, 430, 496, 720, 798]}, "(0, 0, ζ)": {"ζ = 0": [0, 0, 0, 74, 74, 240, 250, 250, 284, 284, 315, 481, 539, 539, 917], "ζ = 1/8*": [25, 25, 48, 82, 82, 235, 243, 243, 287, 287, 315, 483, 539, 539, 917], "ζ = 1/4*": [36, 36, 85, 105, 105, 221, 224, 224, 294, 294, 317, 484, 538, 538, 920], "ζ = 3/8*": [38, 38, 104, 132, 132, 195, 195, 203, 302, 302, 318, 483, 537, 537, 927], "ζ = 1/2": [37, 37, 110, 152, 152, 172, 172, 195, 305, 305, 319, 481, 537, 537, 931]}}, "density_of_states": {"bin_width_cm-1": 50, "percent_of_modes": [2, 14, 9, 12, 8, 6, 13, 9, 3, 8, 3, 1, 3, 3, 0, 0, 4, 3, 0]}, "mean_frequency_cm-1": 316, "mean_frequency_by_element_cm-1": {"Ti": 331, "Sn": 104, "O": 382}, "debye_temperature_of_the_mean_frequency_K": 606, "widest_gap_cm-1": 78, "branch_groups": [{"branches": 14, "range_cm-1": [0, 720], "kinetic_energy_percent": {"O": 59, "Sn": 21, "Ti": 20}}, {"branches": 1, "range_cm-1": [798, 931], "kinetic_energy_percent": {"O": 77, "Ti": 23}}], "zero_point_energy_meV_per_atom": 58.8, "vibrational_free_energy_meV_per_atom": {"50 K": 58, "100 K": 56, "200 K": 44, "298 K": 23, "600 K": -77, "1000 K": -267}, "vibrational_entropy_J_per_K_mol_atoms": {"50 K": 2.4, "100 K": 7.2, "200 K": 16.4, "298 K": 23.8, "600 K": 39.1, "1000 K": 51.3}, "isochoric_heat_capacity_J_per_K_mol_atoms": {"50 K": 4.5, "100 K": 9.8, "200 K": 16.7, "298 K": 20.0, "600 K": 23.4, "1000 K": 24.3}, "isochoric_specific_heat_at_298_K_J_per_g_K": 0.466, "mean_on_site_force_constant_N_per_m": {"Ti": 419, "Sn": 109, "O": 178}, "rms_displacement_along_one_axis_at_298_K_Å": {"Ti": 0.072, "Sn": 0.104, "O": 0.103}, "rms_displacement_along_one_axis_at_0_K_Å": {"Ti": 0.039, "Sn": 0.042, "O": 0.063}, "rms_displacement_by_axis_at_298_K_Å": {"Ti": {"c": 0.081, "perpendicular to c": 0.067}, "Sn": {"c": 0.087, "perpendicular to c": 0.111}, "O": {"c": 0.099, "perpendicular to c": 0.105}}}, "measured": ["Measured on TiSnO3 (R-3): highest zone-centre phonon 706 cm⁻¹ (powder, 300 K, Raman)."], "ground_state": {"method": "r²SCAN", "program": "dft", "energy_above_hull_meV_per_atom": 94, "magnetic_order": "none"}, "notes_on_the_results": {"notes": ["The zone's boundary is listed only where a wave doubles the cell. The softest mode there has 90% of its kinetic energy on Sn, and moves the atoms mostly perpendicular to c. Sn moves furthest.", "The remaining notes are on the crystal's structure and ground state.", "Another structure of this formula, one from the Materials Project in space group R-3, lies 83 meV per atom below the crystal."]}, "run_times": {"this_property": ["r²SCAN single point, 9 runs (5 atoms, 8×8×8 k-mesh): 17 to 31 s each on 4 vCPUs (Intel Xeon), summing to 3.9 min.", "r²SCAN single point, 48 runs: from 10 s (10 atoms, 256 k-points) to 41 s (20 atoms, 128 k-points) on 16 vCPUs, summing to 17 min.", "r²SCAN DFPT permittivity and Born charges with their ground state (5 atoms, 200 k-points, further k-points of its own for the field's response): 12 s on 4 vCPUs (Intel Xeon).", "phonopy, phonon spectrum and thermal properties from given force constants (5 atoms): 2 s on 4 vCPUs (AMD EPYC).", "phonopy, phonon density of states from given force constants (5 atoms): 2 s on 4 vCPUs (AMD EPYC).", "phonopy, phonon dispersion from given force constants (5 atoms): 2 s on 4 vCPUs (AMD EPYC).", "Together these used 4.7 vCPU-hours."]}}